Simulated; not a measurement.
{"property": "core-level binding energies and their shifts (XPS)", "surface": "bare Mo(110)", "species": "H2O2 (hydrogen peroxide), after a reaction on the surface. It is split into 2 × OH (bonded to the surface's Mo). Within the adsorbate 1 O–O bond opened.", "structure_from": "r²SCAN+rVV10 in our DFT code relaxed it, after a search with a learned potential. That search was for the whole adsorbate and met this product on the way, so other products may lie lower, and the barrier to it wasn't calculated. In that functional it lies at -6.78 eV from the clean slab and the free adsorbate.", "series": ["Core levels of the products of the adsorption of oxidants on bare Mo(110), changing the oxidant", "Core levels of the products of the adsorption of H2O2 on the close-packed faces of bare metals, changing the metal", "Core levels of the products of the adsorption of H2O2 on the metals, nitrides and oxides that meet in selective deposition, changing the surface"], "slab": "The slab was cut from the bulk crystal, with 4 atomic layers. The lowest 2 are held at the bulk's places. Here its cell has 64 Mo, 2 O and 2 H in all, on 1.12 nm², which makes 0.89 of the added species per nm².", "definition": "A binding energy is the energy that takes one electron out of that atom's core shell, with the other electrons relaxed and the nuclei held, as in the main line of an X-ray photoelectron spectrum (XPS). It counts from the Fermi level. For a shift from a gas, the clean face's work function is added. A shift is this line less the other, so that a positive one is a higher binding energy. Its initial-state part is the change in the depth of the shell's Kohn–Sham level without a hole, and its final-state part is the rest, which is negative where the hole is better screened. Satellites, multiplets and vibrations are left out.", "method": "Plane-wave PAW DFT in VASP 6.6.1, in r²SCAN, RPBE and PBEsol, all on that one structure, with a cutoff of 450 eV, real-space projectors, Gaussian smearing of 0.15 eV, a Γ-centred 3×3 mesh, and the Coulomb kernel cut off across the vacuum. The PAW files are Mo_sv, O and H. Each energy is the difference of two self-consistent total energies, with and without the hole (ΔSCF). The hole is spherical and has no spin, and the rest of the core is frozen. The runs have no spin. The electron goes to the Fermi level. Our own classical correction, for a charge and its mirror image with the calculated dipole, takes out the repulsion of the hole's periodic images. Charges are Bader's, from critic2, and count the hole's own. They're only a rough guide to a shift, since a hole makes its atom's basin swell, and the border between two atoms of one element moves easily. So a species' gain of Bader electrons overstates what the hole draws from the slab, most of all where its atom is bonded to the surface. A bond here is a distance within about 0.4 Å of the sum of two covalent radii.", "scale": "The calculation gives only differences, so each functional is made to match one measured line of each element, which no shift depends on: O 1s at 539.9 eV in H2O gas (as given by Ozaki et al., 2016); Mo 3d5/2 at 227.9 eV from the Fermi level in molybdenum (as given by the X-Ray Data Booklet).", "known_errors": "Our lab check was on faces of metals, clean and with atoms or small molecules. r²SCAN missed 19 measured shifts of the substrate's own top atoms by 0.07 eV on average, or 20% of their mean size (RPBE by 0.06 eV and PBEsol by 0.06 eV), and by 0.1 at most, and had the right sign in 15 of the 15 of 0.2 eV or more. It missed 34 binding energies by 0.20 eV on average, or 0.05% (RPBE by 0.26 eV and PBEsol by 0.27 eV), and by 0.7 at most. In a change of those from one species or surface to another it missed by 0.29 eV, or 23% of the changes' mean size. That met our own marks. On the molecules by which we chose the PAW files, r²SCAN's shifts differed on average from those of all-electron PySCF, whose whole core relaxes, by 0.03 eV for O (2%; 8 molecules; 0.05 eV in the final-state part alone) and 0.17 eV for Mo (3%; 4 molecules; 0.04 eV in the final-state part alone). In tests on Al, Cu or Ru, a line moved by 0.02 eV on average and 0.07 at most with the holes twice as far apart, at the same coverage (6 holes, in PBEsol); by 0.01 eV on average and 0.02 at most with a finer k-mesh (6 holes, in PBEsol); by 0.04 eV on average and 0.14 at most with a cutoff of 600 eV and exact projectors (6 holes, in r²SCAN). At the top of a tall species the holes' distance moved one by 0.11 eV. No thicker slab of a metal was tested. No shift of a surface species from a free molecule was checked against measurements, and such a one also has the error of the face's vacuum level. The lines are for this coverage, and include the field of the species in the other cells. In three PBEsol tests outside metals, a quarter of the coverage moved a line by 0.14 to 0.37 eV, or 14 to 27% of the species' change to the vacuum level. A line also depends on its structure: bonds 0.02 Å shorter moved one molecule's Hf 4f by 0.22 eV.", "substrate": {"about": "Its own lines are of a hole in a supercell of 64 atoms of the bulk crystal, at the slab's calculated lattice. The scales' crystals have lattices of their own, so even a pure metal's line can differ a little from the one that sets its scale.", "binding_energy_eV": {"Mo 3d5/2": {"r²SCAN": 227.9, "RPBE": 227.9, "PBEsol": 227.9}}, "clean_face's_work_function_eV": {"r²SCAN": 4.63, "RPBE": 4.45, "PBEsol": 4.74}, "work_function_with_the_species_in_r²SCAN_eV": 3.85}, "lines": [{"line": "O 1s", "atom": "O1", "which_is": "O in OH, bonded to H, and to 3 Mo of the surface", "atoms_like_it_with_itself": 2, "bond_lengths_ang": {"H": [0.96], "surface Mo": [2.14, 2.23, 2.23]}, "height_over_the_clean_face's_outermost_heavy_atom_ang": 1.4, "binding_energy_eV": {"r²SCAN": 532.39, "RPBE": 532.35, "PBEsol": 532.5}, "shifts": [{"from": "free H2O2's O bonded to H and O", "eV": {"r²SCAN": -3.86, "RPBE": -4.05, "PBEsol": -3.73}, "initial-state_part_in_r²SCAN_eV": 0.47, "final-state_part_in_r²SCAN_eV": -4.33}], "in_r²SCAN": {"bader_charge_without_and_with_the_hole_e": [-1.33, -0.95], "species'_gain_of_bader_electrons_with_the_hole": 0.46, "correction_for_the_hole's_images_already_included_eV": 0.0}}, {"line": "Mo 3d5/2", "atom": "Mo2", "which_is": "surface Mo bonded to 10 Mo, and to O of the species", "atoms_like_it_with_itself": 6, "bond_lengths_ang": {"Mo": "2.59 to 3.17", "species O": [2.23]}, "height_over_the_clean_face's_outermost_heavy_atom_ang": 0.1, "binding_energy_eV": {"r²SCAN": 227.83, "RPBE": 227.81, "PBEsol": 227.82}, "shifts": [{"from": "the substrate's own line", "eV": {"r²SCAN": -0.06, "RPBE": -0.09, "PBEsol": -0.08}, "initial-state_part_in_r²SCAN_eV": 0.1, "final-state_part_in_r²SCAN_eV": -0.16}], "in_r²SCAN": {"bader_charge_without_and_with_the_hole_e": [0.15, -0.27], "range_of_the_like_atoms'_initial-state_shifts_from_this_one_eV": [-0.11, 0.02], "correction_for_the_hole's_images_already_included_eV": 0.0}}], "agreement_of_the_functionals": {"shifts_whose_sign_they_agree_on": 1, "shifts_whose_sign_they_disagree_on": 0, "other_shifts_within_0.1_eV_of_zero_in_one_or_more": 1, "their_mean_span": "0.18 eV, or 9% of the shifts' mean size"}, "clean_face's_top_atoms'_binding_energies_in_r²SCAN_eV": ["Mo bonded to 10 Mo, 0.0 Å deep: 227.71", "Mo bonded to 14 Mo, 2.1 Å deep: 228.03"], "structure": {"about": "In Å, with z along the outward normal. The atoms with lines are numbered, and the rest of the species and the slab's nearest atoms follow.", "cell_ang": [[10.891, 0.0, 0.0], [-3.63, 10.268, 0.0], [0.0, 0.0, 19.0]], "atoms": ["O1 0.00 0.00 0.00", "Mo2 -0.29 -1.74 -1.37", "O -3.39 4.34 0.00", "H -3.33 4.29 0.96", "H -0.06 0.05 0.96", "Mo -1.33 0.94 -1.39", "Mo -2.07 3.40 -1.39", "Mo -3.10 6.08 -1.37", "Mo 1.51 0.87 -1.38", "Mo -4.91 3.47 -1.38", "Mo -1.24 -2.97 -3.56", "Mo 0.57 -0.39 -3.54", "Mo 2.46 -1.75 -1.43", "Mo -3.07 -1.68 -1.43", "Mo 1.47 -2.95 -3.56", "Mo -2.23 -4.18 -1.42", "Mo -2.14 -0.40 -3.55"]}, "run_times": ["the ground state of a slab in VASP, in PBEsol and then RPBE and then r²SCAN (68 atoms): 2,267 s on 16 vCPUs (AMD EPYC).", "a core hole of a slab in VASP, in PBEsol and then RPBE and then r²SCAN, 2 runs (68 atoms): 2,764 to 3,373 s each on 16 vCPUs (AMD EPYC)."]}